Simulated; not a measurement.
{"formula": "SrGeTeO6", "space_group": "P312", "property": "surface energy and band edges", "of": {"face": "(1 0 -1 1)", "terminations": ["2 O, with Ge at 0.49 Å beneath it as cut", "2 O, with Te at 0.49 Å beneath it as cut"]}, "method": {"name": "r²SCAN on a slab", "program": "dft"}, "notes": ["The cut breaks 5.6 Sr–O (2.54 Å), 2.8 Ge–O (1.90 Å) and 2.8 Te–O (1.93 Å) bonds per nm², for the two new faces together.", "The slab's two sides differ, so its energy and stress are their means, and any pair of numbers is in the order of the terminations.", "The slab is bare and stoichiometric. A learned potential (PET-OMat) chose its cut.", "The values leave out spin–orbit coupling.", "The remaining notes are on the crystal's structure and ground state.", "The gap in r²SCAN is typically 20 to 30% too narrow, by our tests."], "caution": "Some of these results are doubtful; see the notes after them.", "values": {"mean_surface_energy_J_per_m2": null, "ionisation_energy_eV": null, "electron_affinity_eV": null}, "structure": {"cell": {"a": 5.079, "c": 5.442}, "sites": [["Sr", "1a", 0, 0, 0], ["Ge", "1d", "1/3", "2/3", 0.5], ["Te", "1f", "2/3", "1/3", 0.5], ["O", "6l", 0.004, 0.3823, 0.6977]], "relaxed_in": "r²SCAN", "starting_structure": "a measured one from the Crystallography Open Database", "slab": {"atoms": 45, "thickness_A": 17.1, "surface_cell": {"a": 5.08, "b": 7.44, "gamma": 70.1}}}, "ground_state": {"method": "r²SCAN", "program": "dft", "energy_above_hull_meV_per_atom": 0, "magnetic_order": "none"}, "notes_on_the_results": {"notes": ["As cut, the slab has an electric field inside, from a polar cut or from charge that passes between its sides, and it wasn't relaxed. Another termination of this face needn't have one. Such a field tilts a slab's levels, and makes its energy depend on its thickness. So its figures are unreliable, and none is given as a value."], "on_the_method": {"known_error": "None applies, since it gives no value."}}, "run_times": {"this_property": ["The learned potential PET-OMat, first guess at the structure, which DFT may not use (9 atoms): 9 s on 4 vCPUs (Intel Xeon).", "The learned potential PET-OMat, screening and relaxations of candidate slabs, 4 runs (at most 128 atoms): from 86 s (1 face) to 7.0 min (13 faces) on 16 vCPUs, summing to 12 min.", "r²SCAN single point, 11 runs: from 9 s (9 atoms, 96 k-points) to 2.1 min (45 atoms, 6 k-points, cell with vacuum) on 4 vCPUs, summing to 10 min.", "r²SCAN single point, 5 runs (cell with vacuum): from 21 s (54 atoms, 6 k-points) to 1.9 min (45 atoms, 88 k-points) on 16 vCPUs (AMD EPYC), summing to 3.9 min.", "r²SCAN relaxation in a fixed cell, 5 runs (cell with vacuum): from 25 s (45 atoms, 6 k-points, 7 steps) to 51 s (81 atoms, 6 k-points, 6 steps) on 16 vCPUs (AMD EPYC), summing to 2.9 min.", "r²SCAN relaxation in a fixed cell (72 atoms, 8 k-points, cell with vacuum, 4 steps): 96 s on 4 vCPUs (AMD EPYC 9R45).", "r²SCAN single point with band energies (72 atoms, 12 k-points, bands at 22 k-points, cell with vacuum): 6 s on one H100 GPU.", "r²SCAN single point with band energies (9 atoms, 4×4×4 k-mesh, bands at 1 k-point): 4 s on 4 vCPUs (Intel Xeon 6975P-C).", "r²SCAN single point with band energies, 2 runs (cell with vacuum): 70 s (63 atoms, 12 k-points, bands at 22 k-points) and 1.7 min (81 atoms, 9 k-points, bands at 16 k-points) on 16 vCPUs (AMD EPYC).", "HSE06 single point with band energies (9 atoms, 4×4×4 k-mesh, bands at 1 k-point): 15 s on 16 vCPUs (Intel Xeon).", "HSE06 single point, 3 runs (cell with vacuum): from 11 min (45 atoms, 6 k-points) to 69 min (54 atoms, 4 k-points) on 16 vCPUs (AMD EPYC), summing to 97 min.", "Together these used 32 vCPU-hours and 6 s of an H100.", "These runs were for 4 cuts of its faces together."]}}